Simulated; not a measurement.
{"formula": "Li5Ca7Sn11", "space_group": "Cmcm", "property": "optical response and colour of a metal", "method": {"name": "r²SCAN", "program": "dft", "known_error": "In our tests on 21 metals, its reflectance near 633 nm missed the measured one by 4 percentage points in the median, but by 19 to 28 in copper, TiN and AuAl₂, and in an earlier test by 38 in VN."}, "notes": ["The spectrum is that of independent particles, without local fields or spin–orbit coupling. The free electrons' damping isn't calculated, but taken as 0.1 eV. The transitions between bands are smeared by 0.1 eV, and their lifetimes, which would smooth peaks and dips, are left out.", "A reflectance is a flat surface's at normal incidence, and the colour is that of its mirror reflection in daylight. They and ε are means over polarisations. The film is free-standing and has that mean ε, and the sunlight is AM1.5G. The sphere is far smaller than the wavelength, and a value for a range is a mean over photon energy.", "The lowest plasmon is taken as the first energy at which ε₁ rises through zero with an ε₂ under 2, or under 5 if that zero is sharp. The strongest peak of energy loss can lie far higher. Over 8 eV ε₁ often grazes zero, so the plasmon can be many eV wide, and another zero could have counted. Its energy hasn't been tested against measurement."], "structure": {"cell": {"a": 4.621, "b": 17.148, "c": 31.79}, "sites": [["Li", "4c", 0, 0.1676, 0.25], ["Li", "8f", 0, 0.2035, 0.5299], ["Li", "8f", 0, 0.2903, 0.6159], ["Ca", "4c", 0, 0.3603, 0.25], ["Ca", "8f", 0, 0.3954, 0.1024], ["Ca", "8f", 0, 0.3993, 0.5278], ["Ca", "8f", 0, 0.4463, 0.6827], ["Sn", "4c", 0, 0.9996, 0.25], ["Sn", "8f", 0, 0.0401, 0.5397], ["Sn", "8f", 0, 0.0787, 0.1064], ["Sn", "8f", 0, 0.0995, 0.6759], ["Sn", "8f", 0, 0.2248, 0.0604], ["Sn", "8f", 0, 0.2594, 0.7056]], "relaxed_in": "r²SCAN", "starting_structure": "a measured one from the Crystallography Open Database"}, "values": {"unscreened_plasma_energy_of_free_electrons_eV": 2.18, "least_unscreened_plasma_energy_over_polarisations_eV": 0.69, "polarisation_of_plasmon_and_onset": "along a", "lowest_plasmon_eV": 12.36, "interband_onset_eV": null, "reflectance_percent": {"450 nm": 46, "550 nm": 47, "633 nm": 44, "650 nm": 44}, "permittivity_at_633_nm": {"ε1": 7.7, "ε2": 18}, "interband_ε2": {"0.5 eV": 12, "0.75 eV": 9.4, "1 eV": 11, "1.25 eV": 14, "1.5 eV": 14, "2 eV": 18, "3 eV": 13, "5 eV": 6.3}, "colour_CIELAB": {"L*": 74, "a*": -3, "b*": 0, "C*": 3}, "sunlight_absorbed_by_an_opaque_piece_percent": 53, "daylight_through_a_10_nm_film_percent": 24, "width_of_hyperbolic_range_eV": 0.77, "absorption_of_a_small_sphere_in_water_um2_per_um3": {"400 to 700 nm": 13, "700 to 1350 nm": 7.3}, "mean_interband_ε2_from_800_to_2500_nm": 12}, "ground_state": {"method": "r²SCAN", "program": "dft", "energy_above_hull_meV_per_atom": 37, "magnetic_order": "none"}, "notes_on_the_results": {"notes": ["The free electrons' plasma energy is 2.18 eV (3.5 along a, 1.2 along b and 0.7 along c). The plasmon is given for light polarised along a, where the crystal conducts best. That polarisation's ε₁ first rises through zero at 1.27 eV, but with an ε₂ of 4.9 that is too damped to count as a plasmon. With such a loss a zero counts only if its width is under a fifth of its energy, and this one's width is 0.86 eV. The lowest zero that is sharp, or has little loss, is the plasmon at 12.36 eV.", "Up to 8 eV, the mean ε₂ of the transitions between bands has a local peak of 19 at 1.8 eV. For light polarised along a, the ε₂ of the transitions between bands is already over 1 at 0.3 eV, the lowest energy that is looked at, so no onset is given. A clear window, in which it stays under 1 just above the plasmon, is looked for only where the plasmon lies under 5 eV.", "At 633 nm, by axis, ε is 7.0 + 6.1i along a, 9.2 + 28i along b and 7.1 + 19i along c. Depending on the polarisation, it reflects 29% along a, 55% along b and 49% along c, a contrast of 27 points by the unrounded values.", "Between 0.5 and 5 eV, a small sphere of it in water absorbs with its most prominent peak at 1.10 eV, where its cross-section for each volume is 11 μm² per μm³ and ε is −3.3 + 4.2i for the polarisation that absorbs most. By 5 eV that cross-section has risen further, to 84. The sphere's plasmon needs ε₁ near −3.5 and a small ε₂.", "From 0.3 eV, the lowest energy that is looked at, to 1.07 eV the crystal is hyperbolic: ε₁ is negative for one polarisation and positive for another, and in both larger in size than ε₂. The loss matters least at 0.60 eV, where ε is −38 + 12i along a, 17 + 12i along b and 24 + 9.6i along c. Its upper end is set by the negative ε₁, and just beyond it ε is −3.9 + 4.1i along a."]}, "run_times": {"this_property": ["r²SCAN single point with independent-particle optics (46 atoms, 48 k-points, 24-point k-mesh for the optics, 655 bands, k·p interpolation between the k-points): 3.6 min on 16 vCPUs (AMD EPYC)."]}}